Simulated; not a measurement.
{"formula": "La2InGe2", "space_group": "P4/mbm", "property": "relaxed structure and formation energy", "method": {"name": "r²SCAN", "program": "dft", "known_error": "On alloys and other crystals with few anions or none in our tests, it missed measured formation enthalpies by 0.05 eV per atom and volumes by 1.5% on average."}, "notes": ["A learned potential took the relaxation's first steps, and DFT finished it. No distortion of lower symmetry was looked for, except any that an order of spins or orbitals brings, so the crystal may be unstable against one.", "The hull is built from a list of measured and predicted phases of these elements, in the same method. Most of those were relaxed by a learned potential and then loosely by DFT, which in a few left the potential's cell as it was.", "The states at the Fermi level are averaged over about 0.1 eV.", "The formation energy is relative to double hcp La, tetragonal In and diamond Ge."], "values": {"formation_energy_eV_per_atom": -0.868, "energy_above_hull_meV_per_atom": 0, "cohesive_energy_eV_per_atom": 4.47, "band_gap_eV": 0.0, "states_at_fermi_level_per_eV_per_atom": 0.47, "unenhanced_sommerfeld_coefficient_mJ_per_K2_per_mol_of_atoms": 1.11, "density_g_per_cm3": 6.73, "volume_Å3_per_atom": 26.56, "magnetic_order": "none", "dimensions_of_bonding": 3, "is_polar": false, "nearest_neighbours_Å": {"Ge–Ge": 2.52, "In–Ge": 3.1, "La–Ge": 3.15}, "neighbours": {"La": "6 Ge (2 at 3.15 and 4 at 3.23 Å), 4 In at 3.60 Å and 5 La (1 at 3.95 and 4 at 4.01 Å)", "In": "4 Ge at 3.10 Å and 8 La at 3.60 Å", "Ge": "1 Ge at 2.52 Å, 2 In at 3.10 Å and 6 La (2 at 3.15 and 4 at 3.23 Å)"}, "lowest_mixture_of_other_formulas": [{"formula": "LaGe", "space_group": "Cmcm", "share_of_atoms": 0.467, "formation_energy_eV_per_atom": -0.942, "structure_is_from": "the Materials Project"}, {"formula": "La3Ge5", "space_group": "Fdd2", "share_of_atoms": 0.267, "formation_energy_eV_per_atom": -0.855, "structure_is_from": "the Materials Project"}, {"formula": "LaIn3", "space_group": "P6_3/mmc", "share_of_atoms": 0.267, "formation_energy_eV_per_atom": -0.598, "structure_is_by_analogy": true}], "energy_above_that_mixture_meV_per_atom": -41}, "structure": {"cell": {"a": 7.729, "c": 4.446}, "sites": [["La", "4g", 0.1809, 0.6809, 0], ["In", "2b", 0, 0, 0.5], ["Ge", "4h", 0.3848, 0.8848, 0.5]], "relaxed_in": "r²SCAN", "before_relaxation": {"source": "a calculated one from the Materials Project", "space_group": "P4/mbm", "cell": {"a": 7.737, "c": 4.429}, "sites": [["La", "4g", 0.1806, 0.6806, 0], ["In", "2b", 0, 0, 0.5], ["Ge", "4h", 0.3849, 0.8849, 0.5]]}}, "notes_on_the_results": {"notes": ["Learned potentials relaxed some other structures of this formula and put them higher, and DFT didn't calculate them, so one may still be lower. The nearest is in space group Pbam, and is estimated to lie about 15 meV per atom higher.", "The relaxed crystal is itself among the listed phases, one from the Materials Project, and the Materials Project or the COD lists a sample in its space group.", "No lower state came from starting with parallel or opposed spins."]}, "run_times": {"relaxation_and_ground_state": ["r²SCAN single point, 8 runs (10 atoms): from 10 s (128 k-points, light settings) to 91 s (128 k-points, spin-polarised, light settings) on 4 vCPUs (AMD EPYC), summing to 4.5 min.", "r²SCAN single point, 3 runs (20 atoms, 64 k-points, spin-polarised, light settings): 17 to 26 s each on 16 vCPUs, summing to 61 s.", "r²SCAN relaxation (10 atoms, 160 k-points, 4 steps): 30 s on 16 vCPUs (Intel Xeon).", "r²SCAN single point with band energies (10 atoms, 160 k-points, bands at 90 k-points): 8 s on 16 vCPUs (AMD EPYC).", "Together these used 44 vCPU-minutes."]}}